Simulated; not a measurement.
{"material": "amorphous Si₆₅Ge₂₄Zr₁₁ oxide", "family": "silicate glasses and oxynitrides", "design": {"base": "Si", "second": "Zr", "second_percent": 11, "third": "Ge", "third_percent": 24, "fourth": null, "fourth_percent": 0, "nitrogen": 0}, "nominal_atomic_percent": {"Ge": 8.0, "O": 66.67, "Si": 21.67, "Zr": 3.67}, "method": "One cell of this glass, which learned potentials quenched from the melt and DFT then relaxed. One cell's values scatter about the glass's. Springs kept the hot anions from pairing. So fast a quench leaves more disorder than a real glass has, and the composition may really crystallise or unmix. VASP then calculated the cells in r²SCAN+rVV10 at one k-point, without spin. A cell counts as relaxed if no force is over 0.15 eV/Å. A learned potential proposes how the ions follow a strain or a field, and directions in which it slides are pinned. That can leave one cell's modulus a fifth too high. The moduli are Voigt's averages, an upper bound. Neighbours are counted within 1.32 times the cation's usual distance to its three nearest anions, and their means are over the cations. The mean bond length averages each kind of bond's median. The formation energy is from the elements' crystals and molecules, whose runs had their own cutoff and k-meshes, with no correction. The electrons' responses are plain r²SCAN's. The spectrum is of independent electrons on a finer mesh, with the empty bands raised by HSE06's shift. Tauc's line is fitted where α is 30,000 to 200,000 per cm, and no gap is given where it ends well below the cells' lowest transitions. The index is at 633 nm, from ε∞ in a finite field, with that spectrum's dispersion.", "check_against_measurements": {"summary": "Against measurements on dense films and bulk glasses of oxides and oxynitrides, this method's mean error, and its root-mean-square error in a change, were: density 1% low and 5% (45 cases); Young's modulus 18% low and 21% (29 cases); index 1% high and 3% (34 cases); dielectric constant κ 3% low and 37% (76 cases); Tauc gap 13% low and 23% (31 cases, and 1 with no value). Over amorphous materials of all sorts, they were 1% high and 2% for 50 bond lengths, and 1% high and 13% for 53 coordination numbers. No formation energy or thermal conductivity was compared.", "properties": {"density": {"bar": "met", "least_change_taken_as_resolved": "12%"}, "Young's modulus": {"bar": "missed, with an error in a change of 21% (23% among films), against a bar of 11% and 64% for predicting no change", "least_change_taken_as_resolved": "26%"}, "refractive index": {"bar": "missed, with an error in a change of 4.1% among films, against a bar of 3.5% and 19% for predicting no change", "least_change_taken_as_resolved": "7%"}, "dielectric constant κ": {"bar": "missed, with an error in a change of 37% (45% among films), against a bar of 15% and 90% for predicting no change", "least_change_taken_as_resolved": "57%"}, "Tauc gap": {"bar": "missed, with an error in a change of 23%, against a bar of 9% and 39% for predicting no change", "least_change_taken_as_resolved": "26%"}, "mean bond length": {"bar": "missed, with an error in a change of 2.7% among films, against a bar of 2% and 22% for predicting no change", "least_change_taken_as_resolved": "4%"}, "mean coordination number": {"bar": "missed, with an error in a change of 13% (15% among films), against a bar of 10% and 69% for predicting no change", "least_change_taken_as_resolved": "17%"}}}, "atoms_in_the_cell": {"Ge": 8, "O": 66, "Si": 22, "Zr": 3}, "density_g_per_cm3": 2.944, "youngs_modulus_gpa": 65.596, "mean_coordination": 4.121, "mean_bond_length_angstrom": 1.7, "formation_energy_ev_per_atom": -2.722, "bulk_modulus_gpa": 40.947, "shear_modulus_gpa": 26.6, "failures": [], "structure_from_the_learned_potential": {"cubic_cell_side_angstrom": 11.304, "positions_angstrom": {"Ge": [[3.285, 10.959, 1.815], [8.106, 11.091, 8.011], [10.261, 1.938, 3.884], [11.162, 9.029, 10.388], [2.871, 7.542, 8.84], [1.464, 9.132, 6.455], [10.552, 5.751, 10.255], [0.882, 4.285, 4.439]], "O": [[1.044, 8.245, 5.031], [2.87, 9.641, 2.844], [8.95, 11.03, 1.943], [4.609, 4.446, 0.299], [0.527, 4.714, 9.629], [5.255, 8.652, 6.628], [5.062, 7.081, 0.856], [6.469, 3.644, 2.03], [2.925, 0.416, 9.817], [4.878, 2.127, 8.921], [5.235, 2.632, 4.14], [7.185, 10.41, 6.721], [9.312, 3.122, 4.751], [9.864, 9.299, 0.203], [11.16, 7.344, 10.002], [10.251, 5.378, 0.635], [6.536, 2.781, 10.884], [3.345, 9.187, 9.227], [10.545, 2.091, 2.186], [7.546, 7.623, 1.722], [9.554, 3.522, 7.349], [4.635, 5.087, 3.223], [7.227, 3.582, 8.574], [6.943, 7.888, 10.483], [7.275, 1.008, 8.954], [0.434, 2.427, 11.02], [8.708, 5.513, 5.933], [8.927, 9.048, 3.596], [9.156, 5.355, 9.286], [3.862, 10.2, 0.349], [5.873, 9.815, 8.967], [6.215, 6.205, 6.475], [4.044, 6.685, 7.868], [6.857, 4.566, 4.491], [2.774, 6.69, 2.756], [9.486, 2.806, 9.787], [1.542, 7.902, 7.719], [1.911, 0.702, 1.462], [1.394, 9.678, 10.949], [1.956, 4.158, 0.571], [0.139, 1.075, 8.897], [4.877, 11.303, 6.979], [7.372, 7.14, 4.31], [10.957, 9.802, 8.862], [0.677, 2.522, 4.243], [4.491, 0.657, 2.567], [0.434, 7.254, 1.759], [7.419, 10.389, 11.24], [9.787, 0.309, 4.308], [2.448, 4.908, 4.774], [0.3, 4.776, 2.824], [4.046, 6.879, 5.157], [2.77, 1.314, 7.412], [9.582, 0.354, 7.376], [2.729, 6.663, 10.34], [9.758, 0.503, 10.867], [2.508, 3.005, 9.438], [11.266, 9.949, 2.875], [2.915, 10.039, 6.162], [11.171, 4.79, 5.728], [8.392, 9.67, 9.024], [9.554, 6.487, 2.987], [3.36, 0.996, 4.921], [2.901, 2.752, 2.937], [7.025, 5.442, 0.206], [0.508, 10.614, 6.665]], "Si": [[9.759, 10.391, 3.194], [8.963, 10.658, 0.393], [8.363, 7.605, 3.121], [6.169, 4.071, 0.493], [5.735, 9.995, 7.332], [6.436, 2.348, 9.318], [10.563, 1.675, 10.135], [7.091, 9.403, 9.974], [10.784, 6.004, 2.039], [8.822, 3.852, 8.744], [3.471, 5.915, 4.002], [3.968, 1.767, 3.643], [5.808, 3.966, 3.456], [9.661, 4.218, 5.912], [4.873, 7.099, 6.54], [6.641, 7.004, 0.515], [1.429, 3.65, 10.424], [7.276, 5.879, 5.307], [10.997, 11.119, 7.954], [2.858, 10.202, 10.382], [3.305, 1.698, 8.9], [3.416, 0.265, 6.344]], "Zr": [[1.312, 8.519, 3.094], [3.447, 5.951, 0.769], [1.221, 2.483, 1.861]]}}, "structure_relaxed_by_dft": {"cubic_cell_side_angstrom": 11.257, "positions_angstrom": {"Ge": [[3.306, 10.931, 1.785], [8.078, 11.034, 7.967], [10.227, 1.932, 3.876], [11.118, 9.0, 10.387], [2.819, 7.487, 8.794], [1.433, 9.067, 6.402], [10.477, 5.735, 10.203], [0.918, 4.25, 4.441]], "O": [[1.005, 8.192, 4.964], [2.893, 9.599, 2.804], [8.891, 11.014, 1.957], [4.572, 4.412, 0.319], [0.498, 4.706, 9.558], [5.235, 8.596, 6.622], [5.023, 7.053, 0.861], [6.445, 3.591, 2.034], [2.845, 0.408, 9.756], [4.838, 2.085, 8.88], [5.202, 2.636, 4.174], [7.161, 10.345, 6.675], [9.302, 3.134, 4.741], [9.808, 9.263, 0.241], [11.068, 7.33, 9.933], [10.206, 5.316, 0.63], [6.505, 2.762, 10.83], [3.298, 9.141, 9.158], [10.493, 2.101, 2.174], [7.516, 7.585, 1.727], [9.532, 3.494, 7.343], [4.669, 5.091, 3.239], [7.163, 3.57, 8.507], [6.913, 7.85, 10.444], [7.252, 1.003, 8.906], [0.427, 2.434, 10.972], [8.703, 5.512, 5.955], [8.915, 9.005, 3.586], [9.068, 5.356, 9.242], [3.895, 10.187, 0.311], [5.843, 9.794, 8.932], [6.181, 6.136, 6.462], [4.019, 6.623, 7.857], [6.897, 4.53, 4.476], [2.756, 6.648, 2.758], [9.406, 2.818, 9.786], [1.502, 7.824, 7.653], [1.916, 0.71, 1.444], [1.421, 9.584, 10.973], [1.93, 4.168, 0.556], [0.124, 1.135, 8.83], [4.849, 11.257, 6.919], [7.355, 7.112, 4.319], [10.977, 9.813, 8.871], [0.7, 2.486, 4.231], [4.501, 0.701, 2.53], [0.45, 7.211, 1.689], [7.378, 10.36, 11.194], [9.762, 0.306, 4.318], [2.484, 4.865, 4.782], [0.332, 4.756, 2.824], [4.024, 6.879, 5.148], [2.734, 1.303, 7.349], [9.547, 0.354, 7.327], [2.668, 6.627, 10.306], [9.732, 0.499, 10.822], [2.489, 3.006, 9.379], [11.233, 9.936, 2.829], [2.899, 9.961, 6.125], [11.167, 4.774, 5.732], [8.374, 9.617, 8.989], [9.536, 6.454, 2.982], [3.307, 0.964, 4.855], [2.898, 2.793, 2.913], [6.991, 5.41, 0.223], [0.501, 10.564, 6.62]], "Si": [[9.725, 10.359, 3.187], [8.915, 10.631, 0.408], [8.34, 7.568, 3.121], [6.134, 4.038, 0.502], [5.706, 9.954, 7.295], [6.392, 2.328, 9.264], [10.503, 1.691, 10.089], [7.062, 9.364, 9.933], [10.753, 5.961, 2.021], [8.756, 3.844, 8.712], [3.479, 5.894, 4.001], [3.947, 1.783, 3.622], [5.816, 3.943, 3.467], [9.653, 4.212, 5.918], [4.85, 7.048, 6.534], [6.604, 6.972, 0.524], [1.41, 3.656, 10.36], [7.272, 5.848, 5.312], [10.968, 11.097, 7.915], [2.844, 10.15, 10.333], [3.261, 1.683, 8.842], [3.382, 0.245, 6.286]], "Zr": [[1.316, 8.489, 3.036], [3.404, 5.924, 0.778], [1.216, 2.491, 1.846]]}}, "run_times": ["melt and quench on the learned potential PET-MAD-S 1.6 (with VASP's single points, to correct its pressure), 6 runs (99 to 102 atoms): 7,019 to 9,919 s each on 4 vCPUs (AMD EPYC).", "r²SCAN+rVV10 relaxation in VASP, 6 runs (99 to 102 atoms): 550 to 1,541 s each on 16 vCPUs (AMD EPYC, Intel Xeon).", "r²SCAN response to a field in VASP, 4 runs (99 to 102 atoms): 1,474 to 3,152 s each on 16 vCPUs (AMD EPYC).", "r²SCAN+rVV10 force constants in VASP, 4 runs (99 to 102 atoms): 1,177 to 1,737 s each on 16 vCPUs (AMD EPYC).", "r²SCAN+rVV10 elastic constants in VASP, 6 runs (99 to 102 atoms): 1,809 to 3,466 s each on 16 vCPUs (AMD EPYC).", "HSE06 levels in VASP, 4 runs (99 to 102 atoms): 180 to 354 s each on 16 vCPUs (AMD EPYC).", "r²SCAN optical spectrum in VASP, 4 runs (99 to 102 atoms): 574 to 1,047 s each on 16 vCPUs (AMD EPYC, Intel Xeon).", "r²SCAN response to a field in VASP (again, by damped steps, as the Born charges had missed their sum rule) (99 atoms): 2,205 s on 16 vCPUs (AMD EPYC)."]}